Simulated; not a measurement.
{"formula": "Ta2PdPt6", "space_group": "C2/m", "property": "electric field gradients and quadrupole couplings", "method": {"name": "r²SCAN", "program": "our DFT code", "known_error": "These runs use's own PAW data, which differ from the ground state's."}, "notes": ["The gradients are for atoms at rest. Vzz is the tensor's principal value of largest size. A coupling is the size of eQVzz/h, for the isotope's tabulated quadrupole moment Q (Stone, IAEA, INDC(NDS)-0833, 2021). A site's number counts its element's sites in the structure's order.", "Spin–orbit coupling is left out, which can move the gradients at and beside Ta and Pt. In our tests it moved some heavy elements' by next to nothing, and Bi's in Bi₂Se₃ by over half."], "caution": "Some of these results are doubtful; see the notes after them.", "values": {"sites": {"Ta": {"Vzz_1e21_V_per_m2": -5.73, "asymmetry": 0.62, "isotope": "181Ta", "quadrupole_coupling_size_MHz": 439, "highest_NQR_line_MHz": 90.3}, "Pd": {"Vzz_1e21_V_per_m2": -7.56, "asymmetry": 0.37, "isotope": "105Pd", "quadrupole_coupling_size_MHz": 121, "highest_NQR_line_MHz": 35.3}, "Pt1": {"Vzz_1e21_V_per_m2": -14.1, "asymmetry": 0.45, "Vzz_axis": "towards a neighbouring Pt"}, "Pt2": {"Vzz_1e21_V_per_m2": 6.15, "asymmetry": 0.9, "Vzz_axis": "at 46° to its shortest bond (to Ta)"}, "Pt3": {"Vzz_1e21_V_per_m2": 5.48, "asymmetry": 0.18, "Vzz_axis": "at 15° to its shortest bond (to Ta)"}}}, "structure": {"cell": {"a": 11.991, "b": 3.89, "c": 6.347, "beta": 108.58}, "sites": [["Ta", "4i", 0.4393, 0, 0.6739], ["Pd", "2a", 0, 0, 0], ["Pt", "4i", 0.1019, 0, 0.6644], ["Pt", "4i", 0.2193, 0, 0.3368], ["Pt", "4i", 0.3358, 0, 0.9955]], "relaxed_in": "r²SCAN", "starting_structure": "a calculated one from the Alexandria database"}, "ground_state": {"method": "r²SCAN", "program": "our DFT code", "energy_above_hull_meV_per_atom": 70, "magnetic_order": "none"}, "notes_on_the_results": {"notes": ["By Löwdin's projections in our DFT code, Pt1's d orbitals hold 8.92 electrons, and dxy + dx²−y² − (dxz + dyz)/2 − dz² is −0.04, with z along the axis of Vzz; Pt2's d orbitals hold 8.94 electrons, and dxy + dx²−y² − (dxz + dyz)/2 − dz² is 0.00, with z along the axis of Vzz; Pt3's d orbitals hold 8.94 electrons, and dxy + dx²−y² − (dxz + dyz)/2 − dz² is +0.06, with z along the axis of Vzz. These counts move charge from anions to cations, so they compare only between sites with like neighbours, and to about 0.03 electron. A positive imbalance makes Vzz more positive, but uneven p orbitals, which aren't counted, often outweigh it.", "The gradient at Pd, Pt1, Pt2 and Pt3 is what is left of large parts that cancel. In our repeats of gradients over 0.3 × 10²¹ V/m² that passed our other checks, our DFT code's and VASP's sizes differed by over a quarter at 3 of 36 sites of Pd.", "At Ta and Pd, a coarser mesh of k-points may change the gradient by up to a quarter, or by 0.04 × 10²¹ V/m² where it is small.", "We haven't compared a gradient at Pt1, Pt2 and Pt3 with measurement, so the known error doesn't cover it.", "Where the asymmetry is near 1, Vzz's sign and axis say little."]}, "run_times": {"this_property": ["Our DFT code, r²SCAN single point with electric field gradients (9 atoms, 3,087 k-points): 3.1 min on 16 vCPUs (Intel Xeon).", "Our DFT code, r²SCAN single point with electric field gradients on a coarser k-mesh as a check (9 atoms, 1,470 k-points): 4.0 min on 4 vCPUs (Intel Xeon).", "Our DFT code, r²SCAN single point (9 atoms, 720 k-points): 36 s on 16 vCPUs (Intel Xeon).", "Together these used 75 vCPU-minutes."]}}